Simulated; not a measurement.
{"formula": "Sc2CoAu", "space_group": "P4/mmm", "property": "Mössbauer parameters", "of": {"nucleus": "197Au"}, "method": {"name": "r²SCAN", "program": "dft", "known_error": "Those of linear gold(I) were 11 to 38% too small, and those of square-planar gold(III) up to 1.9 mm/s off, most of all where the measured one is near zero. These runs use the DFT code's usual PAW data, as the ground state did."}, "notes": ["The hyperfine field rests on the calculated magnetic order, leaves out its orbital and dipolar parts, which can be as large, and isn't given as a value. It has hardly been tested at this nucleus, and may be several times off.", "Spin–orbit coupling is left out, which can move the gradients at and beside Au. In our tests it moved some heavy elements' by next to nothing, and Bi's in Bi₂Se₃ by over half.", "The gradients are those of the magnetic state, whose order, uneven filling of the orbitals or slight distortion can give a site a gradient or an asymmetry that the structure's symmetry forbids.", "The line was fitted to shifts from −1.47 to +2.45 mm/s, so one outside that range may be further off.", "The remaining notes are on the crystal's structure and ground state.", "r²SCAN puts the magnetic metals Cr, Fe and Co too low in energy beside many of their compounds, so one that has been made can seem unstable, most of all where that element is among its competing phases.", "r²SCAN can give a metal moments that are too large, or that the real one lacks, and can choose the wrong order."], "caution": "The crystal's structure or ground state is in some doubt; see the notes after the results.", "structure": {"cell": {"a": 4.594, "c": 3.378}, "sites": [["Sc", "2e", 0, 0.5, 0.5], ["Co", "1a", 0, 0, 0], ["Au", "1c", 0.5, 0.5, 0]], "relaxed_in": "r²SCAN", "starting_structure": "a calculated one from the Alexandria database"}, "values": {"sites": {"Au": {"isomer_shift_mm_per_s": null, "quadrupole_splitting_mm_per_s": 1.25, "Vzz_1e21_V_per_m2": 11.7, "asymmetry": 0, "Vzz_axis": "along c", "contact_hyperfine_field_T": null}}}, "ground_state": {"method": "r²SCAN", "program": "dft", "energy_above_hull_meV_per_atom": 40, "magnetic_order": "ferromagnetic"}, "notes_on_the_results": {"notes": ["The parameters are for atoms at rest. Velocities are for the γ ray of 77.3 keV. The splitting has the sign of eQVzz, for the ground level's tabulated quadrupole moment Q of +547 mb (Stone, IAEA, INDC(NDS)-0833, 2021).", "At Au the isomer shift comes out as +6.39 mm/s.", "At Au the calculation gives a contact hyperfine field of +76.9 T, counted as positive along the crystal's net spin moment.", "By Löwdin's projections in the DFT code, Au's d orbitals hold 9.54 electrons, and dxy + dx²−y² − (dxz + dyz)/2 − dz² is −0.02, with z along the axis of Vzz. These counts move charge from anions to cations, so they compare only between sites with like neighbours, and to about 0.03 electron. A positive imbalance makes Vzz more positive, but uneven p orbitals, which aren't counted, often outweigh it.", "The isomer shift is against a source in Pt, from the density at the nucleus by a straight line that is fitted to the measured shifts of 12 sites. It misses those by nearly a fifth of their range, so the shift isn't given as a value.", "The remaining notes are on the crystal's structure and ground state.", "The crystal lies 40 meV per atom above another structure of this formula, one from Alexandria in space group P4/mmm too but with its atoms arranged differently."]}, "run_times": {"this_property": ["r²SCAN single point with electric field gradients (4 atoms, 13,294 k-points, spin-polarised): 40 s on 16 vCPUs (Intel Xeon).", "r²SCAN single point with electric field gradients on a coarser k-mesh as a check (4 atoms, 5,408 k-points, spin-polarised): 1.7 min on 4 vCPUs (Intel Xeon).", "r²SCAN single point (4 atoms, 2,800 k-points, spin-polarised): 2.0 min on 4 vCPUs (Intel Xeon).", "Together these used 26 vCPU-minutes."]}}